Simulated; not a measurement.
{"formula": "AgGaSn2", "space_group": "P4/mmm", "property": "orbital make-up of the electronic states", "method": {"name": "r²SCAN, with Löwdin's projections of the states", "program": "our DFT code", "known_error": "In our tests on 61 crystals, our DFT code and VASP agreed within 0.05 eV on a centre and 1 point on a share nine times in ten, but another choice of orbitals often changes a share by 10 to 60% of itself, and typically moves a centre by 0.1 eV, or by 0.3 for an early metal's d and 0.7 for a metal's p."}, "notes": ["Our DFT code projects the states on free atoms' orbitals, made orthogonal by Löwdin's method, and our own script averages over energy, so counts and shares are approximate.", "A shell's centre is the mean energy of the middle 80% of its filled states, over all its element's atoms, and its marks are the means around their 10% and 90% points. Its count includes its share of the bonds, so a formally empty shell has one too.", "Energies are from the Fermi level, and states are counted down to −12 eV, or −17 for Ga 4s, Ga 4p, Sn 5s and Sn 5p. A shell may have gaps between its marks, so its centre is a mean and needn't be a level. Weight in a distant band can pull a mark far out, and the centre too.", "Densities of states are of both spins, and are converged to about 5%, except beside narrow peaks and in dips. Those at the Fermi level are averaged over about 0.1 eV, so beside a steep edge they take in its tail.", "The rest of the states lies in shells that aren't named, such as most elements' outer s, or in no orbital, as between the atoms. Most metals' empty p shells aren't projected on, so their neighbours' counts and shares take in part of that weight.", "These states are calculated without spin–orbit coupling, which would split Sn 5p.", "The remaining notes are on the crystal's structure and ground state.", "r²SCAN puts grey tin, the reference for Sn, about 0.1 eV per atom too far below white tin, the metal (against the real difference in Mehl et al., arXiv:2010.07168). So a metal's formation energy can be about 0.1 eV too high for each Sn atom, as our fit to measured intermetallics also finds, with a wide scatter. That changes its energy above the hull only where elemental Sn is a competing phase."], "structure": {"cell": {"a": 3.26, "c": 8.4}, "sites": [["Ag", "1a", 0, 0, 0], ["Ga", "1b", 0, 0, 0.5], ["Sn", "2h", 0.5, 0.5, 0.2419]], "relaxed_in": "r²SCAN", "starting_structure": "a calculated one from the Alexandria database"}, "values": {"filled_shells": {"Ag 4d": {"electrons_per_atom": 9.8, "centre_eV": -5.18, "lower_mark_eV": -6.1, "upper_mark_eV": -4.2}, "Ga 4s": {"electrons_per_atom": 1.5, "centre_eV": -4.9, "lower_mark_eV": -9.2, "upper_mark_eV": -1.2}, "Ga 4p": {"electrons_per_atom": 1.6, "centre_eV": -4.46, "lower_mark_eV": -9.6, "upper_mark_eV": -0.7}, "Sn 5s": {"electrons_per_atom": 1.6, "centre_eV": -6.73, "lower_mark_eV": -10.1, "upper_mark_eV": -1.7}, "Sn 5p": {"electrons_per_atom": 2.5, "centre_eV": -3.52, "lower_mark_eV": -7.9, "upper_mark_eV": -0.7}}, "states_at_the_fermi_level_per_eV_per_atom": 0.36, "mean_states_per_eV_per_atom_in_ranges_from_the_fermi_level": {"−1.5 to 0 eV": 0.39, "−0.3 to 0 eV": 0.36, "0 to 0.3 eV": 0.38, "0 to 1.5 eV": 0.42}, "shares_at_the_fermi_level_percent": {"Sn 5p": 47, "Ga 4p": 19, "Sn 5s": 15, "Ga 4s": 6, "Ag 4d": 4, "the rest": 9}, "states_at_the_fermi_level_per_eV_per_atom_of_its_element": {"Ag 4d": 0.054, "Ga 4s": 0.089, "Ga 4p": 0.27, "Sn 5s": 0.11, "Sn 5p": 0.34}}, "ground_state": {"method": "r²SCAN", "program": "our DFT code", "energy_above_hull_meV_per_atom": 190, "magnetic_order": "none"}, "notes_on_the_results": {"notes": ["Within 1.5 eV of the Fermi level the density of states, per eV and atom and averaged over about 0.1 eV, is highest (0.45) at +1.20 eV. Within 1.5 eV of the Fermi level it is lowest (0.32) at −0.40 eV."]}, "run_times": {"this_property": ["Our DFT code, r²SCAN single point with density of states (4 atoms, 605 k-points, 3,200-point k-mesh for the density of states): 18 s on 4 vCPUs (AMD EPYC)."]}}